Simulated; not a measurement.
{"formula": "MoMnRh2", "space_group": "I4/mmm", "property": "magnetocrystalline anisotropy and orbital moments", "method": {"name": "r²SCAN with spin–orbit coupling, in the projected form, by second variation, summed by tetrahedra", "program": "dft", "known_error": "On 20 ferromagnetic metals in our tests, given their measured structures and orders, it had the measured easy direction for 16 and the anisotropy constant within a factor of two for 10, but another order can reverse its sign. r²SCAN has no unique form for spins that can tilt. On 60 random magnets with small cells, in the DFT code but with smearing, older PAW data and coarser k-meshes, the spin–orbit part in its multicollinear form, which we trust less, differed from the projected form's by a median of 21%, and had the other sign for 6. In the projected form, second variation came within 10% of self-consistent runs for 56 of the 58 of those that had both."}, "notes": ["The anisotropy is for 0 K, and includes the dipolar energy. We haven't tested the orbital moments against measurements.", "The remaining notes are on the crystal's structure and ground state.", "r²SCAN can give a metal moments that are too large, or that the real one lacks, and can choose the wrong order."], "values": {"anisotropy_constant_MJ_per_m3": 0.5, "anisotropy_energy_meV_per_magnetic_atom": 0.18, "easy_axis": "c", "direction_is_clear_of_the_k_point_error": true, "orbital_moments_μB": {"spins along c": {"Mo": -0.004, "Mn": 0.019}, "spins along a": {"Mo": -0.002, "Mn": 0.014}}}, "structure": {"cell": {"a": 3.889, "c": 7.471}, "sites": [["Mo", "2a", 0, 0, 0], ["Mn", "2b", 0, 0, 0.5], ["Rh", "4d", 0, 0.5, 0.25]], "relaxed_in": "r²SCAN", "starting_structure": "a calculated one from the Alexandria database"}, "ground_state": {"method": "r²SCAN", "program": "dft", "energy_above_hull_meV_per_atom": 62, "magnetic_order": "antiferromagnetic"}, "notes_on_the_results": {"notes": ["In the calculated order, spins are parallel out to 3.89 Å, and opposed in all of the Mn–Mn pairs at 4.64 Å and in none at 5.50 Å. The real crystal's pattern can be another.", "Spin–orbit coupling is added to the collinear state by second variation. In r²SCAN the spin moments within atomic spheres are Mo ±0.77, Mn ±3.62 μB. The magnetic atoms are taken to be those of Mn.", "The easy axis is c. Spins at right angles to it, along a, cost 0.178 meV per magnetic atom more, so K = 0.50 MJ/m³, to within about 0.06 from the k-points and how they are summed.", "In meV per magnetic atom, the energy along a less that along c is made of +0.202 from spin–orbit coupling in second variation with smearing, −0.027 from removing the smearing and +0.003 from the dipolar fields between the atoms (without a sample's shape). Half the change in each element's spin–orbit energy is Mo −0.066, Mn −0.069, Rh +0.315. That splits what two elements cause together equally between them, and would add up to the first part if second order were exact.", "Orbital moments are means over a site's atoms, projected on orthogonalised (Löwdin) atomic orbitals, in second variation, and positive where parallel to the atom's spin.", "The dipolar part is summed over the spin density of the run without spin–orbit coupling. It leaves out each atom's field on itself, taking an atom to be all the points that lie nearest to it. With touching spheres as the atoms, it would be +0.004 meV per magnetic atom, in place of +0.003.", "In its projected form, r²SCAN sees the spin density only along the direction that is being tested, so a tilt of the spins away from that direction has no exchange field.", "The finest k-mesh has 3,456 points. The directions' energies are summed on it by tetrahedra, which have no smearing but converge more slowly with the k-mesh. The density, the spin and orbital moments and the elements' shares have a Gaussian smearing of 0.1 eV. The PAW data and the cutoff, of 528 eV, are the defaults of the DFT code."]}, "run_times": {"this_property": ["r²SCAN single point (8 atoms, 432 k-points, spin-polarised): 16 s on 4 vCPUs (Intel Xeon).", "NumPy and SciPy, dipolar sum over the spin density: 3 s on 4 vCPUs (Intel Xeon).", "r²SCAN single point with force-theorem magnetic anisotropy, continued from the converged state (8 atoms, 432 k-points, 3,456-point k-mesh for the non-self-consistent bands, spin-polarised): 2.9 min on 4 vCPUs (Intel Xeon).", "Together these used 13 vCPU-minutes."]}}